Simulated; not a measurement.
{"formula": "Ti4Ir5Cu", "space_group": "P4/mmm", "property": "optical response and colour of a metal", "method": {"name": "r²SCAN", "program": "dft", "known_error": "In our tests on 21 metals, its reflectance near 633 nm missed the measured one by 4 percentage points in the median, but by 19 to 28 in copper, TiN and AuAl₂, and in an earlier test by 38 in VN."}, "notes": ["The spectrum is that of independent particles, without local fields or spin–orbit coupling. The free electrons' damping isn't calculated, but taken as 0.1 eV. The transitions between bands are smeared by 0.1 eV, and their lifetimes, which would smooth peaks and dips, are left out.", "A reflectance is a flat surface's at normal incidence, and the colour is that of its mirror reflection in daylight. They and ε are means over polarisations. The film is free-standing and has that mean ε, and the sunlight is AM1.5G. The sphere is far smaller than the wavelength, and a value for a range is a mean over photon energy.", "The lowest plasmon is taken as the first energy at which ε₁ rises through zero with an ε₂ under 2, or under 5 if that zero is sharp. The strongest peak of energy loss can lie far higher. Over 8 eV ε₁ often grazes zero, so the plasmon can be many eV wide, and another zero could have counted. Its energy hasn't been tested against measurement."], "structure": {"cell": {"a": 3.156, "c": 14.557}, "sites": [["Ti", "2g", 0, 0, 0.1029], ["Ti", "2g", 0, 0, 0.314], ["Ir", "1c", 0.5, 0.5, 0], ["Ir", "2h", 0.5, 0.5, 0.2031], ["Ir", "2h", 0.5, 0.5, 0.4031], ["Cu", "1b", 0, 0, 0.5]], "relaxed_in": "r²SCAN", "starting_structure": "a calculated one from the Alexandria database"}, "values": {"unscreened_plasma_energy_of_free_electrons_eV": 3.88, "least_unscreened_plasma_energy_over_polarisations_eV": 1.05, "polarisation_of_plasmon_and_onset": "across c", "lowest_plasmon_eV": 11.68, "interband_onset_eV": null, "reflectance_percent": {"450 nm": 55, "550 nm": 53, "633 nm": 51, "650 nm": 51}, "permittivity_at_633_nm": {"ε1": 15, "ε2": 22}, "interband_ε2": {"0.5 eV": 61, "0.75 eV": 36, "1 eV": 27, "1.25 eV": 19, "1.5 eV": 21, "2 eV": 23, "3 eV": 28, "5 eV": 13}, "colour_CIELAB": {"L*": 78, "a*": -1, "b*": -2, "C*": 2}, "sunlight_absorbed_by_an_opaque_piece_percent": 44, "daylight_through_a_10_nm_film_percent": 16, "width_of_hyperbolic_range_eV": 0.0, "absorption_of_a_small_sphere_in_water_um2_per_um3": {"400 to 700 nm": 7.6, "700 to 1350 nm": 4.9}, "mean_interband_ε2_from_800_to_2500_nm": 29}, "ground_state": {"method": "r²SCAN", "program": "dft", "energy_above_hull_meV_per_atom": 61, "magnetic_order": "none"}, "notes_on_the_results": {"notes": ["The free electrons' plasma energy is 3.88 eV (4.7 across c and 1.0 along c). The plasmon is given for light polarised across c, where the crystal conducts best. That polarisation's ε₁ first rises through zero at 1.27 eV, but with an ε₂ of 17 that is too damped to count as a plasmon. The lowest zero that is sharp, or has little loss, is the plasmon at 11.68 eV.", "Up to 8 eV, the mean ε₂ of the transitions between bands has a local peak of 28 at 2.9 eV. For light polarised across c, the ε₂ of the transitions between bands is already over 1 at 0.3 eV, the lowest energy that is looked at, so no onset is given. A clear window, in which it stays under 1 just above the plasmon, is looked for only where the plasmon lies under 5 eV.", "Between 0.5 and 5 eV, a small sphere of it in water absorbs with its most prominent peak at 1.28 eV, where its cross-section for each volume is 6.1 μm² per μm³ and ε is 0.50 + 17i for the polarisation that absorbs most. By 5 eV that cross-section has risen further, to 38. The sphere's plasmon needs ε₁ near −3.5 and a small ε₂.", "From 0.3 eV, the lowest energy that is looked at, to 1.27 eV, ε₁ is negative for one polarisation and positive for another, and that is the widest of several such stretches. But to count as hyperbolic it has to be larger in size than ε₂ in both, and no such range is 0.05 eV wide. Within that stretch it comes nearest at 0.68 eV, where ε is −46 + 47i across c and 28 + 35i along c."]}, "run_times": {"this_property": ["r²SCAN single point with independent-particle optics (10 atoms, 392 k-points, 171 bands, k·p interpolation between the k-points): 1.8 min on 4 vCPUs (AMD EPYC)."]}}